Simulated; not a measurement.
{"conductor": "Co (hcp)", "space_group": "P6_3/mmc (194)", "shape": "a free-standing wire along [0001]", "atoms_in_the_bare_cut's_repeat": "Co54", "nominal_diameter_nm_at_PBEsol's_lattice": 1.34, "series": ["The wires of Co (hcp) along [0001]", "Conductors' bare wires of about 1.25 nm in diameter"], "about": "The ballistic conductance counts the channels that are open along the current, with the atoms at rest. It's the most that this perfect periodic structure could pass, with ideal contacts, and isn't a resistivity: a real line conducts far less once it's longer than a mean free path, and roughness can scatter its surface's states most.", "method": "Plane-wave PAW DFT in VASP, in PBEsol, r²SCAN and RPBE, at 450 eV, with the datasets Co, about 11 Å of vacuum and no dipole correction. The structure is PBEsol's, and in r²SCAN and RPBE it's scaled evenly to that method's own bulk volume, without being relaxed again. The self-consistent run, which gives the work function, has a Gaussian smearing of 0.06 eV, and k-points that span 60 Å or more. In its fixed potential we took the bands and their slopes at 48 k-points in PBEsol, on a mesh that is 3 times as fine near the Fermi level. Our own script then continued each level linearly across its cell of that mesh, found the chemical potential at 300 K, and averaged the number of open channels over the electrons' energies. The bulk's values are calculated likewise, along the same direction. The nominal diameter and cross-section are those of a cylinder that holds the conductor's atoms at the bulk's mean volume for an atom. The excess energy is at 0 K, over as much of the bulk crystal as its atoms make. 1 fΩ m² is 10⁻¹⁵ Ω m², and one quantum is 77.5 µS.", "structure_found_by": "Of the round cuts of about this diameter through the crystal, we took the one that breaks the fewest bonds for its girth, by a count of bonds and not by DFT. It keeps PBEsol's bulk lattice along its axis, in the shortest repeat. PBEsol relaxed all its atoms, both as cut and from a shaken start with no symmetry. The shaken one ended no lower, to within 14 meV, so PBEsol then relaxed the other. Longer repeats and other packings weren't searched, so it needn't be the lowest form, and a real wire might reconstruct or break up. PBEsol's relaxation has 0.1 eV of smearing, and k-points that span 40 Å or more. With those it also tried a start with parallel moments and one with mixed signs. As in the bulk, it was relaxed with moments, and the lowest state was kept. The other methods start from its moments. Each method's final run also started from larger moments, whose state is taken, with no further relaxation, if it's over 3 meV lower. Another magnetic order may be lower still.", "tests": "Our sums gave free electrons' exact conductance within 1% in one, two and three dimensions, but they can miscount at a node or a small gap, usually upwards, unless the mesh there is very fine. Several metals' bulk conductances are within about 1% of those that a second code, our DFT code, gave by another method, and CoSi's and CuAl2's within 3%. A finer mesh moved most tested bulks' by at most about 1%. In six wires, of Cu, Ru, Mo, NiAl, CoSi and NbAs, a cutoff of 600 eV, 5 Å more vacuum or denser k-points in the self-consistent run moved r²SCAN's conductance by at most 1.3%, its excess energy by 0.2% and its work function by 0.09 eV (2%). Two other settings matter more. ", "lab_check": "The conductance hasn't been checked against measurements. The work functions missed our check, on 24 clean faces of ten elements, in films of 1.5 nm or more, against Derry, Kern and Worth's recommended values (as arXiv:1902.07811 quotes them). On average r²SCAN's were 0.28 eV (5.9%) off, PBEsol's 0.20 eV (4.2%) and RPBE's 0.41 eV (8.7%), mostly too low, where our mark was 5%. Their changes between faces were 38 to 43% off, against a mark of 35%, though about 89% had the right sign.", "doubts": ["Some of these results are doubtful; see the notes after them."], "results": {"PBEsol": {"ballistic_conductance_along": {"[0001]": {"in_quanta_of_2e2_over_h": 17.1, "per_area_of_the_cross_section_per_fOhm_m2": 0.939, "the_bulk's_per_fOhm_m2": 1.39, "over_the_bulk's": 0.677, "quanta_with_the_chemical_potential_shifted_by_eV": {"-0.2": 15.7, "-0.1": 19.7, "+0.1": 15.4, "+0.2": 16.2}, "percent_in_the_up_spin": 35, "conductivity_over_the_bulk's_if_all_states_had_one_lifetime": 0.635}}, "density_of_states_at_the_chemical_potential_per_eV_and_atom_of_the_conductor": 0.783, "the_bulk's_density_of_states": 0.832, "work_function_eV": 4.61, "excess_energy_eV_per_atom": 0.56, "excess_energy_per_nominal_surface_J_m2": 2.91, "moments_in_the_atoms'_spheres_muB": {"least": 1.53, "most": 1.82, "sum": 90.42}}, "r²SCAN": {"lengths_scaled_by": 1.0093, "ballistic_conductance_along": {"[0001]": {"in_quanta_of_2e2_over_h": 16.8, "per_area_of_the_cross_section_per_fOhm_m2": 0.909, "the_bulk's_per_fOhm_m2": 1.37, "over_the_bulk's": 0.666, "quanta_with_the_chemical_potential_shifted_by_eV": {"-0.2": 16.6, "-0.1": 17.4, "+0.1": 19.8, "+0.2": 21.3}, "percent_in_the_up_spin": 62, "conductivity_over_the_bulk's_if_all_states_had_one_lifetime": 0.827}}, "density_of_states_at_the_chemical_potential_per_eV_and_atom_of_the_conductor": 0.602, "the_bulk's_density_of_states": 0.786, "work_function_eV": 4.58, "excess_energy_eV_per_atom": 0.495, "excess_energy_per_nominal_surface_J_m2": 2.52, "moments_in_the_atoms'_spheres_muB": {"least": 1.78, "most": 1.98, "sum": 101.1}}, "RPBE": {"lengths_scaled_by": 1.0247, "ballistic_conductance_along": {"[0001]": {"in_quanta_of_2e2_over_h": 16.4, "per_area_of_the_cross_section_per_fOhm_m2": 0.861, "the_bulk's_per_fOhm_m2": 1.34, "over_the_bulk's": 0.644, "quanta_with_the_chemical_potential_shifted_by_eV": {"-0.2": 14.7, "-0.1": 15.7, "+0.1": 17.6, "+0.2": 19.4}, "percent_in_the_up_spin": 36, "conductivity_over_the_bulk's_if_all_states_had_one_lifetime": 0.619}}, "density_of_states_at_the_chemical_potential_per_eV_and_atom_of_the_conductor": 0.84, "the_bulk's_density_of_states": 0.903, "work_function_eV": 4.28, "excess_energy_eV_per_atom": 0.437, "excess_energy_per_nominal_surface_J_m2": 2.16, "moments_in_the_atoms'_spheres_muB": {"least": 1.61, "most": 1.84, "sum": 93.36}}}, "agreement_on_the_conductance_per_area": {"[0001]": {"range_across_methods_as_percent_of_their_mean": 9, "it_is": "below the bulk's in every method"}}, "inside_the_wire": {"about": "In PBEsol. The shares of the conductance along [0001] weigh each state by its projections on the atoms' spheres, which favour d orbitals.", "a_bond_joins_atoms_of_the_ideal_cut_within_A": 2.92, "percent_of_the_bulk's_bonds_lost": 17, "mean_change_in_a_bond's_length_percent": -0.9, "widest_distance_across_between_nuclei_A": 12.1, "percent_of_atoms_that_lost_a_bond": 56, "percent_of_the_conductance_on_those": 54}, "structure_in_PBEsol": {"repeat_A": [[3.9624, 0.0, 0.0]], "currents'_directions": {"[0001]": [1.0, 0.0, 0.0]}, "atoms_A": [["Co", 2.972, 4.635, 9.431], ["Co", 0.991, 5.85, 8.73], ["Co", 2.972, 7.065, 9.431], ["Co", 0.991, 7.065, 10.834], ["Co", 0.991, 4.635, 10.834], ["Co", 2.972, 5.85, 11.535], ["Co", 2.972, 5.85, 7.304], ["Co", 0.991, 3.4, 8.718], ["Co", 2.972, 8.3, 11.547], ["Co", 0.991, 8.3, 8.718], ["Co", 0.991, 5.85, 12.961], ["Co", 2.972, 3.4, 11.547], ["Co", 2.972, 3.407, 7.306], ["Co", 0.991, 4.623, 6.603], ["Co", 2.972, 2.18, 9.43], ["Co", 0.991, 8.293, 12.959], ["Co", 0.991, 9.52, 10.835], ["Co", 0.991, 7.076, 6.603], ["Co", 2.972, 8.293, 7.306], ["Co", 0.991, 2.18, 10.835], ["Co", 2.972, 7.077, 13.662], ["Co", 2.972, 9.52, 9.43], ["Co", 0.991, 3.407, 12.959], ["Co", 2.972, 4.624, 13.662], ["Co", 2.972, 4.638, 5.174], ["Co", 0.991, 2.162, 6.603], ["Co", 0.991, 0.949, 8.703], ["Co", 2.972, 7.062, 5.174], ["Co", 2.972, 9.538, 13.662], ["Co", 0.991, 7.062, 15.091], ["Co", 2.972, 10.751, 11.562], ["Co", 0.991, 10.751, 8.703], ["Co", 2.972, 0.949, 11.562], ["Co", 0.991, 4.638, 15.091], ["Co", 0.991, 9.538, 6.603], ["Co", 2.972, 2.162, 13.662], ["Co", 2.972, 1.023, 7.346], ["Co", 0.991, 10.677, 12.919], ["Co", 0.991, 5.85, 4.559], ["Co", 2.972, 10.677, 7.346], ["Co", 2.972, 5.85, 15.706], ["Co", 0.991, 1.023, 12.919], ["Co", 2.972, 2.279, 5.244], ["Co", 0.991, 3.402, 4.596], ["Co", 0.991, 9.421, 15.021], ["Co", 2.972, -0.169, 9.485], ["Co", 2.972, 8.298, 15.669], ["Co", 0.991, 11.869, 10.78], ["Co", 0.991, -0.169, 10.78], ["Co", 0.991, 8.298, 4.596], ["Co", 2.972, 11.869, 9.485], ["Co", 2.972, 9.421, 5.244], ["Co", 0.991, 2.279, 15.021], ["Co", 2.972, 3.402, 15.669]], "their_moments_muB": [1.53, 1.53, 1.53, 1.53, 1.53, 1.53, 1.59, 1.59, 1.59, 1.59, 1.59, 1.59, 1.62, 1.62, 1.62, 1.62, 1.62, 1.62, 1.62, 1.62, 1.62, 1.62, 1.62, 1.62, 1.66, 1.66, 1.66, 1.66, 1.66, 1.66, 1.66, 1.66, 1.66, 1.66, 1.66, 1.66, 1.75, 1.75, 1.75, 1.75, 1.75, 1.75, 1.82, 1.82, 1.82, 1.82, 1.82, 1.82, 1.82, 1.82, 1.82, 1.82, 1.82, 1.82]}, "notes_on_the_results": {"doubts": ["A start with moments didn't settle or gave no result, so a lower magnetic state may be missed."]}, "run_times": ["PBEsol relaxation of a bulk crystal, in VASP, 2 runs (2 atoms): 19 to 57 s each on 16 vCPUs (AMD EPYC).", "PBEsol bands of a bulk crystal, in VASP (2 atoms): 169 s on 16 vCPUs (AMD EPYC).", "r²SCAN relaxation of a bulk crystal, in VASP, 2 runs (2 atoms): 47 to 175 s each on 16 vCPUs (AMD EPYC).", "r²SCAN bands of a bulk crystal, in VASP (2 atoms): 511 s on 16 vCPUs (AMD EPYC).", "RPBE relaxation of a bulk crystal, in VASP, 2 runs (2 atoms): 31 to 58 s each on 16 vCPUs (AMD EPYC).", "RPBE bands of a bulk crystal, in VASP (2 atoms): 154 s on 16 vCPUs (AMD EPYC).", "PBEsol relaxation of a wire, in VASP, 3 runs (54 atoms): 2,352 to 4,863 s each on 32 vCPUs (AMD EPYC, Intel Xeon).", "PBEsol single point of a wire, in VASP, 2 runs (54 atoms): 1,924 to 3,160 s each on 32 vCPUs (AMD EPYC).", "single point or bands in VASP, with no result, 2 runs: 34,845 to 39,586 s each on 32 vCPUs (Intel Xeon).", "PBEsol bands of a wire, in VASP (54 atoms): 11,664 s on 32 vCPUs (AMD EPYC).", "PBEsol single point of a bulk crystal, in VASP (2 atoms): 43 s on 16 vCPUs (AMD EPYC).", "r²SCAN bands of a wire, in VASP (54 atoms): 13,482 s on 32 vCPUs (AMD EPYC).", "r²SCAN single point of a wire, in VASP (54 atoms): 6,502 s on 32 vCPUs (Intel Xeon).", "r²SCAN single point of a bulk crystal, in VASP (2 atoms): 73 s on 16 vCPUs (AMD EPYC).", "RPBE bands of a wire, in VASP (54 atoms): 11,511 s on 32 vCPUs (AMD EPYC).", "RPBE single point of a wire, in VASP (54 atoms): 3,967 s on 32 vCPUs (Intel Xeon).", "RPBE single point of a bulk crystal, in VASP (2 atoms): 38 s on 16 vCPUs (Intel Xeon)."]}